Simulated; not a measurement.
{"step": "Si–H + HCl → Si–Cl + H₂", "site": "a dangling bond on Si, backed by two Si and one O", "place": "1.2 Å into the Si from interface 1, Si(001) under SiO₂", "stack": "SiO₂ on Si(001)", "series": ["a molecule that takes the H off one passivated site (at H133, a dangling bond on Si, backed by two Si and one O) in a stack of SiO₂ on Si(001), by the molecule", "the step X–H + HCl → X–Cl + H₂ (X is the site's own atom), at the dangling bonds in a stack of SiO₂ on Si(001)"], "model": "The clean cell has 258 atoms and is 12.2 × 12.2 Å in the plane. It repeats 18 Å of Si and 12 Å of amorphous SiO₂, with no vacuum. In the plane the Si has r²SCAN's lattice constant (a = 5.444 Å). The film is one small, fully bonded network of about 2.3 g/cm³, which stands in for the glass. The channel's atoms with one, two and three bonds to O number 2, 6 and 2 at interface 1, and 4, 5 and 2 at interface 2. The cell is one of 48 networks that were annealed by switching bonds under a model of springs, with six H atoms on chosen sorts of site. The learned potential PET-MAD relaxed the lowest, and r²SCAN chose among eight for a low energy, a clean gap, a small field in the channel and a usual density. The cell was aged until 47 anneals and pushes with PET-MAD proposed nothing that r²SCAN put 0.01 eV lower. r²SCAN then relaxed its atoms and its period. A real interface has many local structures, and this is only one.", "method": "Plane-wave PAW DFT in our DFT code, with waves that fade out about a cutoff of 510 eV and end at 561, the one k-point (¼, ¼, ¼) and 0.01 eV of Gaussian smearing. A model of springs sketched routes for this step, with its possible partners and the sides from which they meet. A learned potential followed those, and proposed 2 routes. The meta-GGA r²SCAN took a single point at each one's top, and relaxed the ends of each, with all atoms free in a fixed lattice. It ran a climbing-image nudged elastic band of five inner images on 1 of them. The screened hybrid HSE06 then relaxed that route's ends and band again. The values in the double range-separated hybrid HISS are single points on HSE06's structures. The values in r²SCAN+rVV10 and the GGA RPBE are single points on r²SCAN's structures. The periodic images of each stage's fitted dipole are removed by this study's own model of layered dielectrics. Every functional's start, top and end were solved with a search for lower electronic states. This is one step at one site of one model, and another mechanism can be lower. The energies have no vibrations, tunnelling or temperature.", "known_errors": "Against 10 measured activation energies of H₂'s reaction with dangling bonds and of the H's loss, with zero-point terms, HSE06 was 0.35 eV off on average (16% of their size). That missed our marks, but beat predicting no change between like cases. The others' mean misses were: HISS 0.36 eV (17%), r²SCAN 0.39 eV (18%). At the Si and Ge of a channel, its barriers counted from H₂ in the gas were on average 0.33 eV too low (21%), and its energies to free an H atom 0.48 eV too high (18%). Some of the measured barriers count from H₂ dissolved in the oxide, which could move that first error by 0.1 eV (6%) either way. Those are all in Si, SiGe, SiC or SiO₂, and no other material's, passivant's or step's energy was checked. In 162 cases drawn at random, a wider search from another seed found a top over 0.1 eV lower in r²SCAN for 11, by up to 1.05 eV (65% of its barrier). In 124 cases, VASP's r²SCAN barrier on the same structures differed by 0.01 eV on average (0.9%). A site alone was relaxed once from the clean stack's structure, with no search for lower forms. ", "notes": ["In r²SCAN another route's start, with the reactants placed otherwise, lies 0.63 eV under this one's, so the barrier from there is that much higher."], "conventions": "The reaction energy is the end's less the start's. Each is this route's own local minimum, with the reactants or the products side by side, and their lowest form can lie well under it. Atoms keep their numbers in the clean stack, but for added ones and the site's own H, which follow those, and z runs across the layers. Each near atom is given in one periodic image, so a bond may cross the cell's edge. An IAO charge is an atom's charge in our DFT code's intrinsic atomic orbitals.", "bonds_in_HSE06": {"broken": ["Si128–H259", "Cl260–H261"], "formed": ["Si128–Cl260", "H259–H261"]}, "barrier_eV": {"HSE06": 0.92, "HISS": 1.07, "r²SCAN": 0.87, "r²SCAN+rVV10": 0.87, "RPBE": 0.69}, "reverse_barrier_eV": {"HSE06": 2.25, "HISS": 2.36, "r²SCAN": 2.26, "r²SCAN+rVV10": 2.24, "RPBE": 2.31}, "reaction_energy_eV": {"HSE06": -1.33, "HISS": -1.29, "r²SCAN": -1.39, "r²SCAN+rVV10": -1.38, "RPBE": -1.62}, "eV over the neutral passivated site alone and HCl in the gas": {"start": {"HSE06": 0.72, "HISS": 0.62, "r²SCAN": 0.53, "r²SCAN+rVV10": 0.25, "RPBE": 1.39}, "top": {"HSE06": 1.65, "HISS": 1.69, "r²SCAN": 1.41, "r²SCAN+rVV10": 1.12, "RPBE": 2.09}, "end": {"HSE06": -0.61, "HISS": -0.67, "r²SCAN": -0.85, "r²SCAN+rVV10": -1.12, "RPBE": -0.23}}, "eV over the neutral passivated site alone and H₂ in the gas": {"start": {"HSE06": 1.34, "HISS": 1.29, "r²SCAN": 1.36, "r²SCAN+rVV10": 1.26, "RPBE": 1.71}, "top": {"HSE06": 2.26, "HISS": 2.36, "r²SCAN": 2.23, "r²SCAN+rVV10": 2.13, "RPBE": 2.41}, "end": {"HSE06": 0.01, "HISS": 0.0, "r²SCAN": -0.03, "r²SCAN+rVV10": -0.12, "RPBE": 0.09}}, "reaction_energy_between_the_separated_parts_eV": {"HSE06": -0.62, "HISS": -0.67, "r²SCAN": -0.83, "r²SCAN+rVV10": -1.0, "RPBE": -0.32}, "agreement_of_the_functionals": {"spread_of_the_barrier": "0.38 eV, or 41% of HSE06's barrier", "all_give_the_reaction_energy_one_sign": true}, "paths": {"HSE06": {"distance_along_it_angstrom": [0.0, 1.51, 2.98, 4.5, 5.99, 7.61, 8.71], "uncorrected_energy_eV": [0.0, 0.26, 0.93, -0.41, -1.01, -1.3, -1.33], "lengths_angstrom": {"Si128–H259": [1.47, 1.51, 1.81, 2.5, 3.17, 3.83, 3.91], "Si128–Cl260": [3.36, 3.51, 2.96, 2.11, 2.06, 2.05, 2.04], "H259–H261": [2.52, 1.37, 0.82, 0.74, 0.74, 0.74, 0.74], "Cl260–H261": [1.31, 1.31, 1.91, 2.21, 2.57, 3.04, 3.64]}}, "r²SCAN": {"distance_along_it_angstrom": [0.0, 1.49, 2.95, 4.51, 6.12, 7.95, 9.11], "uncorrected_energy_eV": [0.0, 0.26, 0.88, -0.5, -1.12, -1.37, -1.39], "lengths_angstrom": {"Si128–H259": [1.48, 1.51, 1.8, 2.57, 3.2, 4.0, 3.96], "Si128–Cl260": [3.36, 3.49, 2.94, 2.11, 2.06, 2.05, 2.05], "H259–H261": [2.51, 1.33, 0.83, 0.74, 0.74, 0.74, 0.74], "Cl260–H261": [1.32, 1.32, 1.89, 2.23, 2.59, 3.22, 3.48]}}}, "hydrogen's_vibrations_in_r²SCAN": {"moving_atoms_with_all_others_held": ["H259", "H261"], "harmonic_modes_per_cm": {"start": [589, 710, 724, 749, 2208, 2306], "top": ["409i", 429, 782, 855, 1215, 3057], "end": [107, 141, 168, 209, 257, 4405]}, "zero_point_energy_to_add_eV": {"barrier": {"H": -0.059, "D": -0.042}, "reverse_barrier": {"H": 0.065, "D": 0.046}, "reaction_energy": {"H": -0.124, "D": -0.088}}}, "rates": {"about": "Estimates as (kT/h) exp(−barrier/kT), with any zero-point term above, and with no entropy or tunnelling. They are for atoms that already lie as at that end, so the supply of a reactant isn't in them. A barrier under 0.15 eV has none, nor has a path with no top between its ends, or an end that is held or that lies over a dip. The isotope ratio is from the harmonic partition functions of the modes above. An error of 0.1 eV is a factor of 18 at 125 °C, and of 6 at 400 °C.", "forward at 125 °C": {"log10_per_second": {"HSE06": 2.0, "HISS": 0.1, "r²SCAN": 2.7, "r²SCAN+rVV10": 2.7, "RPBE": 4.9}, "spread_in_decades": 4.8, "rate_over_that_with_D_for_every_moving_H": 1.7}, "forward at 400 °C": {"log10_per_second": {"HSE06": 6.7, "HISS": 5.6, "r²SCAN": 7.1, "r²SCAN+rVV10": 7.1, "RPBE": 8.4}, "spread_in_decades": 2.8, "rate_over_that_with_D_for_every_moving_H": 1.5}, "reverse at 125 °C": {"log10_per_second": {"HSE06": -16.4, "HISS": -17.8, "r²SCAN": -16.5, "r²SCAN+rVV10": -16.3, "RPBE": -17.1}, "spread_in_decades": 1.5, "rate_over_that_with_D_for_every_moving_H": 1.5}, "reverse at 400 °C": {"log10_per_second": {"HSE06": -4.2, "HISS": -5.0, "r²SCAN": -4.3, "r²SCAN+rVV10": -4.1, "RPBE": -4.6}, "spread_in_decades": 0.9, "rate_over_that_with_D_for_every_moving_H": 1.7}}, "electrons_in_HSE06": {"gap of Si, eV": 1.13, "start": {"iao_charges": {"H259": -0.11, "Cl260": -0.2, "H261": 0.24, "Si128": 0.7}}, "top": {"iao_charges": {"H259": 0.02, "Cl260": -0.53, "H261": 0.12, "Si128": 0.85}}, "end": {"iao_charges": {"H259": 0.0, "Cl260": -0.27, "H261": 0.0, "Si128": 0.85}}}, "ends_in_HSE06": {"start": [{"atom": "H259", "bonds_angstrom": {"Si128": 1.475}}, {"atom": "Cl260", "bonds_angstrom": {"H261": 1.315}}, {"atom": "H261", "bonds_angstrom": {"Cl260": 1.315}}, {"atom": "Si128", "bonds_angstrom": {"H259": 1.475, "O181": 1.634, "Si112": 2.303, "Si117": 2.343}, "bond_angles_degrees": [104.6, 105.1, 106.5, 108.1, 113.2, 118.7]}], "end": [{"atom": "H259", "bonds_angstrom": {"H261": 0.744}}, {"atom": "Cl260", "bonds_angstrom": {"Si128": 2.043}}, {"atom": "H261", "bonds_angstrom": {"H259": 0.744}}, {"atom": "Si128", "bonds_angstrom": {"O181": 1.62, "Cl260": 2.043, "Si117": 2.314, "Si112": 2.317}, "bond_angles_degrees": [104.9, 107.2, 108.0, 108.9, 111.6, 115.9]}]}, "near_atoms_in_HSE06_angstrom": {"start": {"H261": [-1.63, 1.56, 0.5], "H259": [0.21, 0.09, -0.38], "Cl260": [-2.17, 0.36, 0.5], "Si128": [0.23, -0.85, -1.52], "O181": [0.63, -2.33, -0.96], "O213": [0.41, 0.76, 3.05], "O216": [-0.97, 3.05, 0.25], "O256": [3.28, 0.65, -0.01], "Si112": [1.98, -0.15, -2.85], "Si117": [-1.75, -1.19, -2.72], "O199": [-1.51, -1.09, 3.09], "Si162": [-1.07, 0.36, 3.61], "Si129": [-1.27, 3.49, -1.33], "O221": [-2.13, 1.47, 3.13], "O239": [-3.37, -2.16, -0.07], "O222": [0.57, 3.27, 2.3], "Si127": [-3.74, -1.35, -1.46], "Si130": [1.12, -3.83, -1.32], "Si153": [-0.51, 4.07, 1.45], "Si118": [-3.02, 2.29, -2.43], "O197": [1.19, -4.45, 0.19], "Si124": [-4.65, 0.93, -1.19], "H139": [4.14, -1.26, 2.46], "Si101": [2.56, -1.98, -4.14], "Si107": [-1.15, -3.06, -4.06], "O203": [-1.79, 4.52, 2.3], "O232": [-4.52, 1.99, 2.05], "O230": [-0.98, -3.27, 4.32], "O243": [1.16, -4.61, 3.9], "O140": [3.71, -4.18, 3.54], "Si165": [2.55, -5.3, 3.48]}, "top, those over 0.1 Å from the start": {"H261": [0.0, 0.0, 0.0], "H259": [0.79, -0.15, -0.15], "Cl260": [-1.86, 0.42, 0.0], "Si128": [0.18, -0.94, -1.65], "O216": [-0.78, 3.15, 0.27], "O199": [-1.44, -1.12, 3.02], "O221": [-2.17, 1.4, 3.01], "O222": [0.64, 3.38, 2.38], "Si127": [-3.74, -1.32, -1.37], "O140": [3.76, -4.19, 3.67]}, "end, those over 0.1 Å from the start": {"H261": [1.68, -1.73, 2.32], "H259": [1.47, -2.25, 1.84], "Cl260": [-0.29, 0.28, 0.03], "Si128": [0.12, -0.91, -1.57], "Si117": [-1.82, -1.25, -2.79], "O221": [-2.15, 1.38, 2.96], "O239": [-3.3, -2.11, -0.01], "O203": [-1.72, 4.6, 2.36]}}, "run_times": ["r²SCAN relaxation in our DFT code (258 atoms): 66 s on 16 vCPUs (AMD EPYC).", "r²SCAN single point with a search for lower states in our DFT code, 5 runs (258 to 260 atoms): 109 to 276 s each on 16 vCPUs (AMD EPYC, Intel Xeon).", "sketches of the reaction's routes from a model of springs: 5 s on 2 vCPUs (AMD EPYC).", "searches for saddles and their ends with a learned potential, and not DFT (260 atoms): 45 s on one shared H100.", "r²SCAN single point in our DFT code, 2 runs (260 atoms): 56 to 211 s each on 16 vCPUs (Intel Xeon).", "r²SCAN relaxation of a reaction's end in our DFT code, 5 runs (258 to 260 atoms): 82 to 266 s each on 16 vCPUs (AMD EPYC, Intel Xeon).", "r²SCAN elastic band in our DFT code (260 atoms): 1,032 s on 16 vCPUs (AMD EPYC).", "HSE06 relaxation in our DFT code (258 atoms): 20 s on one H100.", "HSE06 single point with a search for lower states in our DFT code (258 atoms): 34 s on one H200.", "HSE06 relaxation of a reaction's end in our DFT code, 3 runs (258 to 260 atoms): 366 to 630 s each on 16 vCPUs (Intel Xeon, Intel Xeon 6975P-C).", "HSE06 elastic band in our DFT code (260 atoms): 2,640 s on 32 vCPUs (AMD EPYC).", "HSE06 single point with a search for lower states in our DFT code, 4 runs (258 to 260 atoms): 566 to 1,558 s each on 32 vCPUs (AMD EPYC, Intel Xeon).", "HISS single point with a search for lower states in our DFT code, 4 runs (258 to 260 atoms): 735 to 1,125 s each on 32 vCPUs (AMD EPYC, Intel Xeon).", "HISS single point with a search for lower states in our DFT code (258 atoms): 60 s on one H200.", "RPBE single point with a search for lower states in our DFT code, 5 runs (258 to 260 atoms): 63 to 157 s each on 16 vCPUs (AMD EPYC, Intel Xeon).", "r²SCAN+rVV10 single point with a search for lower states in our DFT code, 5 runs (258 to 260 atoms): 92 to 168 s each on 16 vCPUs (AMD EPYC, Intel Xeon).", "r²SCAN displacements of hydrogen in our DFT code, 3 runs (260 atoms): 336 to 1,192 s each on 16 vCPUs (AMD EPYC, Intel Xeon)."]}